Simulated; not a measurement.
{"formula": "Sc2RuAg3", "space_group": "P4/mmm", "property": "surface energy and work function", "of": {"face": "(1 0 1)", "termination": "ScAg, with RuAg at 1.07 Å beneath it as cut"}, "method": {"name": "r²SCAN on a slab", "program": "dft", "known_error": "In our r²SCAN tests, work functions were 0.2 eV too low on average and up to 0.7 (37 faces of 16 crystals), and five elements' mean surface energies within 21% of measurement; compounds' are untested."}, "notes": ["The surface stress is rough: in our test on one face of a metal, it went from 0.8 to 1.9 N/m with the mesh and the thickness.", "The slab is bare and stoichiometric. A learned potential (PET-OMat) chose its cut and starting positions, from which r²SCAN relaxed it. A reconstruction may have been missed, and no other thickness was tried."], "values": {"surface_energy_J_per_m2": 1.52, "work_function_eV": 3.26, "tensile_surface_stress_averaged_over_directions_N_per_m": 2.0, "outer_atoms_move_out_from_slab_middle_A": {"Ag": -0.01, "Sc": 0.01}}, "structure": {"cell": {"a": 3.286, "c": 9.883}, "sites": [["Sc", "2g", 0, 0, 0.1532], ["Ru", "1c", 0.5, 0.5, 0], ["Ag", "1b", 0, 0, 0.5], ["Ag", "2h", 0.5, 0.5, 0.3366]], "relaxed_in": "r²SCAN", "starting_structure": "a calculated one, made by putting other elements into a structure from the Materials Project or the Crystallography Open Database and relaxing it with the learned potential PET-OMat", "slab": {"atoms": 30, "thickness_A": 15.6, "surface_cell": {"a": 3.29, "b": 10.42, "gamma": 90.0}}}, "ground_state": {"method": "r²SCAN", "program": "dft", "energy_above_hull_meV_per_atom": 12, "magnetic_order": "none"}, "notes_on_the_results": {"notes": ["The cut breaks 23.4 Ag–Ag (2.83 to 3.29 Å), 11.7 Sc–Ag (2.95 Å), 11.7 Sc–Ru (2.77 Å) and 8.8 Sc–Sc (3.03 to 3.29 Å) bonds per nm², for the two new faces together."]}, "run_times": {"this_property": ["The learned potential PET-OMat, first guess at the structure, which DFT may not use (6 atoms): 9 s on 4 vCPUs (AMD EPYC).", "The learned potential PET-OMat, screening and relaxations of candidate slabs, 3 runs (at most 112 atoms): from 47 s (1 face) to 3.8 min (14 faces) on 16 vCPUs (AMD EPYC), summing to 5.4 min.", "r²SCAN relaxation in a fixed cell, 6 runs (cell with vacuum): from 9 s (12 atoms, 121 k-points, 4 steps) to 90 s (60 atoms, 24 k-points, 6 steps) on 16 vCPUs (AMD EPYC), summing to 5.2 min.", "r²SCAN single point, 4 runs: from 15 s (6 atoms, 2,023 k-points) to 44 s (12 atoms, 289 k-points, cell with vacuum) on 4 vCPUs (AMD EPYC), summing to 2.2 min.", "r²SCAN single point, 8 runs: from 16 s (12 atoms, 1,071 k-points) to 2.0 min (30 atoms, 102 k-points, cell with vacuum) on 16 vCPUs, summing to 7.3 min.", "Together these used 4.9 vCPU-hours.", "These runs were for 6 cuts of its faces together."]}}